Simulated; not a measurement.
{"formula": "CsTlPaCl6", "space_group": "P-31c", "property": "band gap", "method": {"name": "HSE06, without phonons or spin–orbit coupling", "program": "dft", "known_error": "We have no test on such magnets, and in our tests on four magnetic dioxides of actinides HSE06 missed the measured gap by 0.3 eV on average."}, "notes": ["Spin–orbit coupling, which is left out, splits a partly filled f shell, and may change this gap markedly.", "The remaining notes are on the crystal's structure and ground state.", "Few compounds of Pa have been made, so a missing competing phase is likelier than usual.", "A partly filled 5f shell has several states in r²SCAN, and a calculation can end in one that is up to 0.1 eV per atom above the lowest, with another gap and another ranking of the magnetic orders.", "r²SCAN puts the filled 5f levels of protactinium too high and the empty ones too low, so the real gap may be much wider than r²SCAN's, as it was by 1.5 to 2 eV in our tests of three dioxides.", "r²SCAN+rVV10 can choose the wrong magnetic order, or give one to a crystal that really has none."], "caution": "The crystal's structure or ground state is in some doubt; see the notes after the results.", "structure": {"cell": {"a": 8.278, "c": 10.547}, "sites": [["Cs", "2c", "1/3", "2/3", 0.25], ["Tl", "2b", 0, 0, 0], ["Pa", "2d", "2/3", "1/3", 0.25], ["Cl", "12i", 0.0774, 0.3935, 0.6091]], "relaxed_in": "r²SCAN+rVV10", "starting_structure": "a calculated one from the Alexandria database"}, "values": {"band_gap_eV": 2.99, "gap_type": "direct", "valence_top_at": "Γ", "conduction_bottom_at": "Γ", "least_direct_gap_eV": 2.99, "band_gap_with_spin_orbit_eV": null}, "ground_state": {"method": "r²SCAN+rVV10", "program": "dft", "energy_above_hull_meV_per_atom": 58, "band_gap_eV": 1.24, "band_gap_with_spin_orbit_eV": 0.95, "magnetic_order": "ferromagnetic", "kind_of_order_is_decided_in_this_method": false}, "notes_on_the_results": {"notes": ["Both edges belong to the majority spin.", "HSE06 with spin–orbit coupling isn't set up here for magnets. The change that the coupling makes in r²SCAN+rVV10 would leave a gap of 2.70 eV, but what it does to this partly filled shell there needn't hold in HSE06.", "The remaining notes are on the crystal's structure and ground state.", "The ground state's moments on protactinium are the spins alone, without the orbital moments that spin–orbit coupling brings. The real moments on protactinium, and their order, may be quite different, or they may vanish.", "The magnetic order is undecided, since the lowest states are too close to rank with confidence. The spins lie 7.1 Å or more apart and hardly couple, so they would be paramagnetic at all but the lowest temperatures.", "The gap depends on the order: in r²SCAN+rVV10 and on the same k-points, another state, with opposed spins and no net moment, has a gap that is 0.05 eV wider."]}, "run_times": {"this_property": ["HSE06 single point with band energies (18 atoms, 18 k-points, bands at 4 k-points, spin-polarised): 6.0 min on 16 vCPUs (Intel Xeon).", "HSE06 single point with band energies (18 atoms, 18 k-points, bands at 4 k-points, spin-polarised): 7.3 min on 32 vCPUs (Intel Xeon).", "PBEsol+U single point, 2 runs (18 atoms, 2×2×2 k-mesh, spin-polarised): 20 to 24 s each on 4 vCPUs (Intel Xeon).", "PBEsol+U search for the lowest filling of the orbitals (18 atoms, 2×2×2 k-mesh, spin-polarised, light settings): 17 s on 4 vCPUs (Intel Xeon).", "Together these used 5.6 vCPU-hours."]}}